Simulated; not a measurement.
{"formula": "Li2BeF4", "space_group": "R-3", "property": "relaxed structure and ground state", "method": {"name": "vdW-DF2", "program": "VASP 6.6.1", "in_general": "The crystal is relaxed with density functional theory in VASP, a plane-wave PAW code, using vdW-DF2, a nonlocal van der Waals functional, with spin. DFT starts from a learned potential's guess (PET-MAD or PET-OMat) where that lies near the starting structure, and from the starting structure too where the guess goes far. A few collinear magnetic orders are tried wherever a moment survives, and the relaxation keeps the starting symmetry unless such an order lowers it. All this is at 0 K, for perfectly ordered crystals, without zero-point energy, spin–orbit coupling or a Hubbard U. VASP gives the energies, forces and stresses, and our own optimiser moves the atoms and the cell, with the stress corrected for the finite cutoff."}, "values": {"volume_Å3_per_atom": 11.22, "density_g_per_cm3": 2.09, "formation_energy_eV_per_atom": -3.446, "band_gap_eV": 7.34, "least_direct_gap_eV": 7.34, "magnetic_order": "none"}, "structure": {"cell": {"a": 13.461, "c": 9.007}, "sites": [["Li", "18f", 0.0155, 0.2077, 0.0846], ["Li", "18f", 0.0199, 0.2138, 0.418], ["Be", "18f", 0.0146, 0.2107, 0.7505], ["F", "18f", 0.0048, 0.323, 0.7508], ["F", "18f", 0.0756, 0.204, 0.8969], ["F", "18f", 0.0812, 0.2084, 0.606], ["F", "18f", 0.1035, 0.2151, 0.2512]], "relaxed_in": "vdW-DF2", "starting_structure": "a measured one from the Crystallography Open Database", "before_relaxation": {"space_group": "R-3", "cell": {"a": 13.29, "c": 8.91}, "sites": [["Li", "18f", 0.0163, 0.2073, 0.0849], ["Li", "18f", 0.0215, 0.2154, 0.4184], ["Be", "18f", 0.0155, 0.2117, 0.7507], ["F", "18f", 0.0059, 0.3232, 0.7514], ["F", "18f", 0.075, 0.2035, 0.8959], ["F", "18f", 0.0818, 0.2092, 0.6077], ["F", "18f", 0.1058, 0.2163, 0.2519]]}}, "measured": ["Measured at an unlisted temperature: a = 13.290 Å and c = 8.910 Å (Burns and Gordon, Acta Crystallographica 20, 135, 1966; COD 2310361). The relaxed volume is 3.7% larger. In the measured cell, the relaxed fractional coordinates put every atom within 0.03 Å of its measured place."], "notes_on_the_results": {"notes": ["Relaxed Li₂BeF₄: space group R-3, 42 atoms in the primitive cell, 11.22 Å³ per atom, 2.09 g/cm³", "Neighbours: Li1 and Li2 have 4 F at 1.87 to 1.90 Å [LiF₄ tetrahedron, angles 105 to 117°]. Be has 4 F (2 at 1.58 and 2 at 1.59 Å) [BeF₄ tetrahedron]. F1, F2, F3 and F4 have 1 Be at 1.58 to 1.59 Å and 2 Li at 1.87 to 1.90 Å. The shortest Li–Be distance is 2.99 Å and Li–Li 3.00 Å.", "Formation energy: −3.446 eV per atom, from bcc Li (space group Im-3m), hcp Be (space group P6_3/mmc) and F₂ molecules.", "Magnetism: no moments survive from a start with parallel spins.", "Band gap (vdW-DF2): 7.34 eV, direct, at Γ."]}, "run_times": {"this_calculation": ["The learned potential PET-MAD, first guess at the structure, which DFT may not use (42 atoms): 11 s on 4 vCPUs (AMD EPYC).", "VASP, vdW-DF2 single point, 2 runs (42 atoms): 1.9 min (3×3×3 k-mesh, spin-polarised, light settings) and 2.1 min (54 k-points) on 32 vCPUs (AMD EPYC).", "The learned potential PET-OMat, finite-difference Hessian to precondition DFT's relaxation (42 atoms): 14 s on 4 vCPUs (AMD EPYC).", "VASP, vdW-DF2 relaxation (42 atoms, 3×3×3 k-mesh, 4 steps): 10 min on 32 vCPUs (AMD EPYC).", "VASP, vdW-DF2 single point with band energies (42 atoms, 3×3×3 k-mesh, bands at 50 k-points): 5.0 min on 32 vCPUs (AMD EPYC).", "Together these used 10 vCPU-hours."]}}